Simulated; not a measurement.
{"formula": "NaSrBr2Cl", "space_group": "Cmcm", "property": "relaxed structure and formation energy", "method": {"name": "r²SCAN+rVV10", "program": "dft"}, "notes": ["A learned potential took the relaxation's first steps, and DFT finished it. No distortion of lower symmetry was looked for, except any that an order of spins or orbitals brings, so the crystal may be unstable against one.", "The hull is built from a list of measured and predicted phases of these elements, in the same method. Most of those were relaxed by a learned potential and then loosely by DFT, which in a few left the potential's cell as it was.", "The formation energy is relative to bcc Na, fcc Sr (ferromagnetic in r²SCAN+rVV10, unlike the real metal; the moments lower that metal by about 8 meV per Sr atom), solid Br₂ and Cl₂ molecules.", "Our list of phases has no other structure of this formula, so none was compared.", "The gap of a halide in r²SCAN+rVV10 is typically 25 to 35% too narrow, by our tests."], "structure": {"cell": {"a": 4.208, "b": 13.551, "c": 9.689}, "sites": [["Na", "4a", 0, 0, 0], ["Sr", "4c", 0, 0.2623, 0.25], ["Br", "8f", 0, 0.3545, 0.5637], ["Cl", "4c", 0, 0.9095, 0.25]], "relaxed_in": "r²SCAN+rVV10", "before_relaxation": {"source": "a calculated one from the Alexandria database", "space_group": "Cmcm", "cell": {"a": 4.27, "b": 13.983, "c": 9.824}, "sites": [["Na", "4a", 0, 0, 0], ["Sr", "4c", 0, 0.2629, 0.25], ["Br", "8f", 0, 0.3532, 0.5645], ["Cl", "4c", 0, 0.9055, 0.25]]}}, "values": {"formation_energy_eV_per_atom": -2.323, "energy_above_hull_meV_per_atom": 24, "cohesive_energy_eV_per_atom": 3.79, "band_gap_eV": 5.14, "gap_is_direct": true, "least_direct_gap_eV": 5.14, "density_g_per_cm3": 3.68, "volume_Å3_per_atom": 27.63, "magnetic_order": "none", "dimensions_of_bonding": 3, "is_polar": false, "nearest_neighbours_Å": {"Na–Cl": 2.71, "Sr–Cl": 2.9, "Na–Br": 2.95}, "neighbours": {"Na": "2 Cl at 2.71 Å and 4 Br at 2.95 Å [NaCl₂Br₄ octahedron, angles 83 to 97°]", "Sr": "2 Cl at 2.90 Å (93° apart) and 6 Br (4 at 3.19 and 2 at 3.29 Å)", "Br": "2 Na at 2.95 Å and 3 Sr (2 at 3.19 and 1 at 3.29 Å)", "Cl": "2 Na at 2.71 Å and 2 Sr at 2.90 Å"}, "lowest_mixture_of_other_formulas": [{"formula": "SrBrCl", "space_group": "Pnma", "share_of_atoms": 0.6, "formation_energy_eV_per_atom": -2.713, "structure_is_from": "our own calculations"}, {"formula": "NaBr", "space_group": "Fm-3m", "share_of_atoms": 0.4, "formation_energy_eV_per_atom": -1.8, "structure_is_from": "the Materials Project"}], "energy_above_that_mixture_meV_per_atom": 24}, "notes_on_the_results": {"notes": ["Through its 4 Br and 2 Cl, Na shares edges with 2 Na and 6 Sr, and corners with 2 Na (Na–Cl–Na 126°) and 4 Sr. Through its 6 Br and 2 Cl, Sr shares faces with 2 Sr, edges with 6 Na and 4 Sr, and corners with 4 Na.", "No moments survive from a start with parallel spins.", "The band gap is direct, at Γ."], "on_the_method": {"known_error": "On compounds with a large volume per atom in our tests, it missed measured formation enthalpies by 0.06 eV per atom and volumes by 1.7% on average. Its competing phases and elements may have used any of our builds. Put on one zero, their energies agreed within 0.13 meV per atom in nine of ten, but about one magnetic run in fifty ended in another state."}}, "run_times": {"relaxation_and_ground_state": ["The learned potential PET-MAD, first guess at the structure, which DFT may not use (10 atoms): 11 s on 4 vCPUs (Intel Xeon).", "r²SCAN+rVV10 single point, 2 runs (10 atoms): 16 s (144 k-points) and 21 s (48 k-points, spin-polarised) on 4 vCPUs (Intel Xeon).", "r²SCAN+rVV10 relaxation (10 atoms, 48 k-points, 5 steps): 25 s on 4 vCPUs (Intel Xeon).", "r²SCAN+rVV10 single point with band energies (10 atoms, 48 k-points, bands at 62 k-points): 9 s on 16 vCPUs (Intel Xeon).", "r²SCAN+rVV10 single point with band energies, 2 runs (10 atoms, 48 k-points): 11 s (bands at 9 k-points) and 13 s (bands at 11 k-points) on 4 vCPUs (Intel Xeon).", "Together these used 8.9 vCPU-minutes."]}}